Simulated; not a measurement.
{"formula": "Re4Si7", "space_group": "Cm", "property": "relaxed structure and ground state", "method": {"name": "LDA", "program": "dft", "in_general": "The crystal is relaxed with density functional theory in a plane-wave PAW code, using LDA, the local density approximation, with spin. DFT starts from a learned potential's guess (PET-MAD or PET-OMat) where that lies near the starting structure, and from the starting structure too where the guess goes far. A few collinear magnetic orders are tried wherever a moment survives, and the relaxation keeps the starting symmetry unless such an order lowers it. All this is at 0 K, for perfectly ordered crystals, without zero-point energy, spin–orbit coupling, a Hubbard U or long-range dispersion forces.", "caveats": ["Its PAW files were made for PBE, and in tests two programs' LDA formation energies typically differed by 0.01 eV per atom, and by 0.02 in oxides.", "The semiconductor called ReSi₂ lacks an eighth of that Si. This is Re₄Si₇, with those vacancies ordered."]}, "structure": {"cell": {"a": 22.961, "b": 3.115, "c": 8.241, "beta": 92.72}, "sites": [["Re", "2a", 0, 0, 0], ["Re", "2a", 0.1161, 0, 0.8596], ["Re", "2a", 0.2455, 0, 0.7407], ["Re", "2a", 0.3712, 0, 0.6073], ["Re", "2a", 0.4968, 0, 0.479], ["Re", "2a", 0.622, 0, 0.3691], ["Re", "2a", 0.7459, 0, 0.2572], ["Re", "2a", 0.8703, 0, 0.1141], ["Si", "2a", 0.038, 0, 0.2844], ["Si", "2a", 0.0776, 0, 0.5746], ["Si", "2a", 0.1739, 0, 0.1255], ["Si", "2a", 0.2031, 0, 0.4506], ["Si", "2a", 0.3284, 0, 0.3123], ["Si", "2a", 0.3425, 0, 0.8918], ["Si", "2a", 0.4524, 0, 0.1844], ["Si", "2a", 0.5299, 0, 0.7792], ["Si", "2a", 0.5826, 0, 0.0735], ["Si", "2a", 0.6635, 0, 0.6774], ["Si", "2a", 0.7604, 0, 0.9712], ["Si", "2a", 0.7896, 0, 0.5466], ["Si", "2a", 0.9154, 0, 0.415], ["Si", "2a", 0.9249, 0, 0.7907]], "relaxed_in": "LDA", "starting_structure": "a calculated one from the Materials Project", "before_relaxation": {"space_group": "Cm", "cell": {"a": 23.299, "b": 3.159, "c": 8.344, "beta": 92.85}, "sites": [["Re", "2a", 0, 0, 0], ["Re", "2a", 0.1162, 0, 0.8603], ["Re", "2a", 0.2461, 0, 0.7404], ["Re", "2a", 0.3714, 0, 0.6063], ["Re", "2a", 0.4967, 0, 0.479], ["Re", "2a", 0.6219, 0, 0.3702], ["Re", "2a", 0.746, 0, 0.2569], ["Re", "2a", 0.8705, 0, 0.114], ["Si", "2a", 0.0378, 0, 0.2848], ["Si", "2a", 0.0777, 0, 0.5751], ["Si", "2a", 0.1742, 0, 0.1253], ["Si", "2a", 0.2032, 0, 0.4507], ["Si", "2a", 0.3285, 0, 0.3119], ["Si", "2a", 0.3433, 0, 0.8905], ["Si", "2a", 0.4525, 0, 0.1844], ["Si", "2a", 0.5306, 0, 0.7798], ["Si", "2a", 0.5824, 0, 0.0745], ["Si", "2a", 0.6639, 0, 0.6784], ["Si", "2a", 0.7619, 0, 0.9712], ["Si", "2a", 0.7896, 0, 0.5455], ["Si", "2a", 0.9153, 0, 0.4139], ["Si", "2a", 0.9261, 0, 0.7871]]}}, "values": {"volume_Å3_per_atom": 13.38, "density_g_per_cm3": 10.62, "formation_energy_eV_per_atom": -0.486, "band_gap_eV": 0.0, "magnetic_order": "none"}, "notes_on_the_results": {"notes": ["Relaxed Re₄Si₇: space group Cm, 22 atoms in the primitive cell, 13.38 Å³ per atom, 10.62 g/cm³", "Neighbours: Re1, Re3, Re4 and Re7 have 8 Si at 2.38 to 2.58 Å and 4 Re at 2.96 to 3.17 Å. Re2 and Re5 have 8 Si at 2.45 to 2.59 Å and 4 Re at 2.96 to 3.17 Å. Re6 has 10 Si at 2.50 to 2.85 Å and 4 Re (1 at 3.03, 1 at 3.06 and 2 at 3.12 Å). Re8 has 9 Si at 2.47 to 3.00 Å and 4 Re (2 at 3.12, 1 at 3.14 and 1 at 3.16 Å). Si1, Si4 and Si9 have 5 Re at 2.46 to 2.56 Å and 5 Si at 2.52 to 2.73 Å. Si2 has 5 Re (1 at 2.47, 2 at 2.52 and 2 at 2.55 Å) and 5 Si (1 at 2.52, 2 at 2.58 and 2 at 2.62 Å). Si3 has 5 Re (2 at 2.48, 1 at 2.51 and 2 at 2.85 Å) and 5 Si (2 at 2.63, 1 at 2.73 and 2 at 2.87 Å). Si5, Si7, Si10, Si12 and Si13 have 5 Re at 2.45 to 2.67 Å and 4 Si at 2.61 to 2.67 Å. Si6 has 4 Re (3 at 2.47 and 1 at 2.50 Å) and 4 Si (2 at 2.55 and 2 at 2.62 Å). Si8 has 5 Re (2 at 2.52, 1 at 2.55 and 2 at 2.58 Å) and 5 Si (2 at 2.58, 1 at 2.66 and 2 at 2.88 Å). Si11 has 4 Re (1 at 2.40, 2 at 2.47 and 1 at 2.73 Å) and 4 Si (2 at 2.55 and 2 at 2.87 Å). Si14 has 4 Re (1 at 2.38, 2 at 2.46 and 1 at 3.00 Å) and 4 Si (2 at 2.62 and 2 at 2.88 Å).", "Formation energy: −0.486 eV per atom, from hcp Re (space group P6_3/mmc) and Si (space group Fd-3m).", "Magnetism: no moments. No lower state came from starting with parallel spins.", "Band gap (LDA): none, as the valence and conduction bands overlap, by at least 0.18 eV. The density of states at the Fermi level, averaged over about 0.1 eV, is 0.05 per eV per atom."]}, "run_times": {"this_calculation": ["The learned potential PET-MAD, first guess at the structure, which DFT may not use (22 atoms): 14 s on 4 vCPUs (AMD EPYC).", "LDA single point, 2 runs (22 atoms): 18 s (144 k-points, light settings) and 25 s (40 k-points, spin-polarised) on 4 vCPUs (AMD EPYC).", "LDA single point, 3 runs (22 atoms): from 11 s to 43 s (both of those: 144 k-points, spin-polarised, light settings) on 16 vCPUs, summing to 82 s.", "LDA relaxation (22 atoms, 144 k-points, 7 steps): 29 s on 16 vCPUs (Intel Xeon).", "LDA single point with band energies, 3 runs (22 atoms, 225 k-points): from 11 s (bands at 15 k-points) to 47 s (bands at 301 k-points) on 16 vCPUs, summing to 80 s.", "Together these used 55 vCPU-minutes."]}}